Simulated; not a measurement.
{"formula": "Zr6NiSe2", "space_group": "P-62m", "property": "electric field gradients and quadrupole couplings", "method": {"name": "r²SCAN", "program": "our DFT code", "known_error": "In our tests on 74 crystals, 83 quadrupole couplings of various elements lay typically 10% from the measured ones, and within 25% four times in five, though small ones can be far off."}, "notes": ["The gradients are for atoms at rest. Vzz is the tensor's principal value of largest size. A coupling is the size of eQVzz/h, for the isotope's tabulated quadrupole moment Q (Stone, IAEA, INDC(NDS)-0833, 2021). A site's number counts its element's sites in the structure's order.", "The gradient at Ni is less sure than the known error says. In our repeats of gradients over 0.3 × 10²¹ V/m² that passed our other checks, our DFT code's and VASP's sizes differed by over a quarter at 17 of 48 sites of Ni and 12 of 44 of Ir, against 4% of all others."], "caution": "Some of these results are doubtful; see the notes after them.", "structure": {"cell": {"a": 7.458, "c": 3.634}, "sites": [["Zr", "3f", 0.4151, 0, 0], ["Zr", "3g", 0.7541, 0, 0.5], ["Ni", "1a", 0, 0, 0], ["Se", "2d", "1/3", "2/3", 0.5]], "relaxed_in": "r²SCAN", "starting_structure": "a calculated one from the Alexandria database"}, "values": {"sites": {"Zr1": {"Vzz_1e21_V_per_m2": -10.5, "asymmetry": 0.39, "isotope": "91Zr", "quadrupole_coupling_size_MHz": 44.7, "highest_NQR_line_MHz": 13.0}, "Zr2": {"Vzz_1e21_V_per_m2": -8.07, "asymmetry": 0.34, "isotope": "91Zr", "quadrupole_coupling_size_MHz": 34.3, "highest_NQR_line_MHz": 10.1}, "Ni": {"Vzz_1e21_V_per_m2": 2.32, "asymmetry": 0.0, "Vzz_axis": "along c", "isotope": "61Ni", "quadrupole_coupling_size_MHz": 9.09, "highest_NQR_line_MHz": 4.54}, "Se": {"Vzz_1e21_V_per_m2": -4.31, "asymmetry": 0.0}}}, "ground_state": {"method": "r²SCAN", "program": "our DFT code", "energy_above_hull_meV_per_atom": 14, "magnetic_order": "none"}, "notes_on_the_results": {"notes": ["By Löwdin's projections, Ni's d orbitals hold 8.72 electrons, and dxy + dx²−y² − (dxz + dyz)/2 − dz² is +0.07, with z along the axis of Vzz. These counts move charge from anions to cations, so they compare only between sites with like neighbours, and to about 0.03 electron. A positive imbalance makes Vzz more positive, but uneven p orbitals, which aren't counted, often outweigh it.", "At Zr1, Zr2 and Se, a coarser mesh of k-points may change the gradient by up to a quarter, or by 0.04 × 10²¹ V/m² where it is small.", "The remaining notes are on the crystal's structure and ground state.", "The crystal lies 14 meV per atom above another structure of this formula, one built by analogy with a form of Zr₆FeSe₂, in space group Pnnm."]}, "run_times": {"this_property": ["Our DFT code, r²SCAN single point with electric field gradients (9 atoms, 2,783 k-points): 24 s on 16 vCPUs (AMD EPYC).", "Our DFT code, r²SCAN single point with electric field gradients (9 atoms, 1,458 k-points): 54 s on 4 vCPUs (AMD EPYC).", "Our DFT code, r²SCAN single point (9 atoms, 686 k-points): 34 s on 4 vCPUs (AMD EPYC).", "Together these used 12 vCPU-minutes."]}}